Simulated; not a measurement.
{"formula": "YPt2AlSi", "space_group": "P4/nmm", "property": "optical response and colour of a metal", "method": {"name": "r²SCAN", "program": "dft", "known_error": "In our tests on 21 metals, its reflectance near 633 nm missed the measured one by 4 percentage points in the median, but by 19 to 28 in copper, TiN and AuAl₂, and in an earlier test by 38 in VN."}, "notes": ["The spectrum is that of independent particles, without local fields or spin–orbit coupling. The free electrons' damping isn't calculated, but taken as 0.1 eV. The transitions between bands are smeared by 0.1 eV, and their lifetimes, which would smooth peaks and dips, are left out.", "A reflectance is a flat surface's at normal incidence, and the colour is that of its mirror reflection in daylight. They and ε are means over polarisations. The film is free-standing and has that mean ε, and the sunlight is AM1.5G. The sphere is far smaller than the wavelength, and a value for a range is a mean over photon energy.", "The lowest plasmon is taken as the first energy at which ε₁ rises through zero with an ε₂ under 2, or under 5 if that zero is sharp. The strongest peak of energy loss can lie far higher. Over 8 eV ε₁ often grazes zero, so the plasmon can be many eV wide, and another zero could have counted. Its energy hasn't been tested against measurement."], "structure": {"origin_choice": 2, "cell": {"a": 4.148, "c": 10.272}, "sites": [["Y", "2c", 0.25, 0.25, 0.2465], ["Pt", "2a", 0.75, 0.25, 0], ["Pt", "2c", 0.25, 0.25, 0.6418], ["Al", "2b", 0.75, 0.25, 0.5], ["Si", "2c", 0.25, 0.25, 0.8698]], "relaxed_in": "r²SCAN", "starting_structure": "a calculated one from the Open Quantum Materials Database"}, "values": {"unscreened_plasma_energy_of_free_electrons_eV": 4.93, "least_unscreened_plasma_energy_over_polarisations_eV": 3.99, "polarisation_of_plasmon_and_onset": "across c", "lowest_plasmon_eV": 17.43, "interband_onset_eV": null, "reflectance_percent": {"450 nm": 35, "550 nm": 51, "633 nm": 57, "650 nm": 59}, "permittivity_at_633_nm": {"ε1": -6.1, "ε2": 9.6}, "interband_ε2": {"0.5 eV": 98, "0.75 eV": 44, "1 eV": 27, "1.25 eV": 16, "1.5 eV": 12, "2 eV": 9.0, "3 eV": 6.8, "5 eV": 8.6}, "plasmonic_quality_−ε1/ε2_at_633_nm": 0.64, "colour_CIELAB": {"L*": 77, "a*": -4, "b*": 15, "C*": 15}, "sunlight_absorbed_by_an_opaque_piece_percent": 38, "daylight_through_a_10_nm_film_percent": 42, "width_of_hyperbolic_range_eV": 0.0, "absorption_of_a_small_sphere_in_water_um2_per_um3": {"400 to 700 nm": 27, "700 to 1350 nm": 7.1}, "mean_interband_ε2_from_800_to_2500_nm": 34}, "ground_state": {"method": "r²SCAN", "program": "dft", "energy_above_hull_meV_per_atom": 4, "magnetic_order": "none"}, "notes_on_the_results": {"notes": ["The free electrons' plasma energy is 4.93 eV (5.3 across c and 4.0 along c). The plasmon is given for light polarised across c, where the crystal conducts best. That polarisation's ε₁ first rises through zero at 2.09 eV, but with an ε₂ of 8.8 that is too damped to count as a plasmon. The lowest zero that is sharp, or has little loss, is the plasmon at 17.43 eV.", "Up to 8 eV, the mean ε₂ of the transitions between bands has a local peak of 10 at 4.6 eV. For light polarised across c, the ε₂ of the transitions between bands is already over 1 at 0.3 eV, the lowest energy that is looked at, so no onset is given. A clear window, in which it stays under 1 just above the plasmon, is looked for only where the plasmon lies under 5 eV.", "At 633 nm, by axis, ε is −2.6 + 9.4i across c and −13 + 10i along c. Depending on the polarisation, it reflects 48% across c and 74% along c, a contrast of 26 points.", "Between 0.5 and 5 eV, a small sphere of it in water absorbs with its most prominent peak at 2.64 eV, where its cross-section for each volume is 39 μm² per μm³ and ε is −1.8 + 4.3i for the polarisation that absorbs most. By 5 eV that cross-section has risen further, to 50. The sphere's plasmon needs ε₁ near −3.5 and a small ε₂.", "From 4.81 eV to 6.62 eV, ε₁ is negative for one polarisation and positive for another, and that is the widest of several such stretches. But to count as hyperbolic it has to be larger in size than ε₂ in both, and no such range is 0.05 eV wide. Within that stretch it comes nearest at 5.29 eV, where ε is 1.1 + 7.8i across c and −1.3 + 9.0i along c."]}, "run_times": {"this_property": ["r²SCAN single point with independent-particle optics (10 atoms, 384 k-points, 192-point k-mesh for the optics, 141 bands, k·p interpolation between the k-points): 79 s on 4 vCPUs (AMD EPYC)."]}}